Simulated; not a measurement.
{"formula": "La2NiAl4Ge2", "space_group": "I4/mmm", "property": "surface energy and work function", "of": {"face": "(0 0 1)", "termination": "La, with Ge at 0.73 Å beneath it as cut"}, "method": {"name": "r²SCAN on a slab", "program": "dft", "known_error": "In our r²SCAN tests on four faces of Fe and Ni, work functions were 0.25 to 1.0 eV too low, and Fe's mean surface energy matched measurement; other magnets' are untested."}, "notes": ["The slab was started in the crystal's magnetic order, and no other was tried at the face.", "The surface stress is rough: in our test on one face of a metal, it went from 0.8 to 1.9 N/m with the mesh and the thickness.", "The cut breaks 22.3 La–La (3.95 Å) and 11.1 La–Ge (3.31 Å) bonds per nm², for the two new faces together.", "The slab is bare and stoichiometric. A learned potential (PET-OMat) chose its cut and starting positions, from which r²SCAN relaxed it. A reconstruction may have been missed, and no other thickness was tried.", "The remaining notes are on the crystal's structure and ground state.", "r²SCAN can give a metal moments that are too large, or that the real one lacks, and can choose the wrong order."], "values": {"surface_energy_J_per_m2": 0.76, "work_function_eV": 2.06, "tensile_surface_stress_averaged_over_directions_N_per_m": -0.4, "outer_atoms_move_out_from_slab_middle_A": {"La": -0.18}}, "structure": {"cell": {"a": 4.236, "c": 20.161}, "sites": [["La", "4e", 0, 0, 0.1861], ["Ni", "2a", 0, 0, 0], ["Al", "8g", 0, 0.5, 0.0639], ["Ge", "4e", 0, 0, 0.3503]], "relaxed_in": "r²SCAN", "starting_structure": "a guess, made by putting other elements into another crystal's structure, and relaxing or resizing it with learned potentials", "slab": {"atoms": 18, "thickness_A": 20.2, "surface_cell": {"a": 4.24, "b": 4.24, "gamma": 90.0}}}, "ground_state": {"method": "r²SCAN", "program": "dft", "energy_above_hull_meV_per_atom": 46, "magnetic_order": "ferromagnetic"}, "run_times": {"this_property": ["The learned potential PET-OMat, first guess at the structure, which DFT may not use (9 atoms): 11 s on 4 vCPUs (AMD EPYC).", "The learned potential PET-OMat, screening and relaxations of candidate slabs, 3 runs (at most 96 atoms): from 72 s (1 face) to 4.3 min (13 faces) on 16 vCPUs (AMD EPYC), summing to 6.8 min.", "r²SCAN relaxation in a fixed cell, 3 runs (spin-polarised, cell with vacuum): from 30 s (18 atoms, 81 k-points, 6 steps) to 77 s (27 atoms, 36 k-points, 6 steps) on 16 vCPUs, summing to 3.0 min.", "r²SCAN single point, 6 runs (spin-polarised): from 24 s (18 atoms, 169 k-points, cell with vacuum) to 1.9 min (9 atoms, 1,235 k-points) on 16 vCPUs, summing to 7.2 min.", "Together these used 4.6 vCPU-hours.", "These runs were for 3 cuts of its faces together."]}}